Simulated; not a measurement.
{"subject": "Segregation of Nb to the coincidence interface of Mo(110) with Ru(0001)", "series": ["Guests at the coincidence interface of Mo(110) with Ru(0001), in which the guest changes", "Nb at the interfaces of Mo (bcc), in which the other material or the faces that meet changes"], "method": "Plane-wave PAW r²SCAN, at a cutoff of 450 eV, with no spin–orbit coupling, zero-point energy or entropy. The periodic cell has 154 sites and one guest for every 1.05 nm² of the interface, 9.5 Å from its images. Its size is fixed, and its second interface, whose atoms are held, is 13.3 Å away across the Mo. The learned potential PET-MAD proposed forms at the interface from 33 starts. r²SCAN relaxed 7 of those forms, mostly the likeliest to be lowest. The perfect crystal, in a cell of 128 sites, was searched likewise. The starts had the guest both on sites and in holes, and an atom that it replaces goes to the perfect crystal. A guest beside a vacancy wasn't tried, and a large one may lie lower there. Nor was it tried on the sites of the Ru or inside that, where it may lie lower. Relaxations ran to 0.015 eV/Å, looser than the program's default, on 4 k-points with a Gaussian smearing of 0.25 eV. Each energy is a single point on 24 k-points, at a smearing of 0.15 eV, with a search for lower electronic states, extrapolated to no smearing. In those the program solves a few k-points and interpolates to the rest, which isn't its default, and the search's trials take a coarser mesh. The other cells' meshes are about as dense. The other methods are such single points on r²SCAN's lowest structures, scaled to their own volume of Mo: PBEsol (360 eV, lengths × 0.9932) and RPBE (360 eV, lengths × 1.008). Neighbours are an element's atoms up to 1.25 times as far as its nearest. A segregation energy is a form's energy less that of the guest's lowest form in the perfect crystal, so a negative one means that the interface binds it. Whether the guest would dissolve or precipitate isn't tested.", "known_errors": "In our tests on 6 cases at interfaces, twice the area moved the lowest segregation energy by 0.04 eV on average (8% of the mean size, and at most 0.11 eV), and the change in the work of separation by 0.07 eV on average (8% of the mean size, and at most 0.18 eV). Harder searches on other potentials found a form over 0.05 eV lower, in the bulk or at the interface, in none of 20 random cases, and on the faces in 4 of 20. None of those tests had a compound wire or SiO2. ", "lab_check": "Too few measurements could be compared to pass or fail our segregation energies at interfaces. Against the only one, a loosely measured enthalpy at Al's interface with Al₂O₃, r²SCAN bound the guest too weakly, by 57% of the measured size.", "clean_interface": {"method": "r²SCAN", "surface_cells_of_wire_and_partner": [15, 16], "angle_between_their_shortest_lattice_vectors_deg": 24.7, "wire_strain_percent": 0, "partner_principal_strains_percent": [3.0, 0.9], "wire_thickness_A": 13.3, "partner_thickness_A": 8.6, "wire_atoms_in_a_full_layer": 15, "wire_atoms_added_at_the_interface": 0, "wires_outer_layers": [{"atoms": 15, "spacing_from_the_partners_first_layer_A": 2.27}], "pairs_across_the_interface": {"Mo-Ru": {"shortest_A": 2.43, "within_3.6_A": {"pairs_per_nm2": 51.3, "mean_A": 2.94}}}, "work_of_separation_J_m2": 4.95, "work_of_parting_one_layer_within_the_wire_J_m2": 5.99, "found_by": "learned potentials' searches over translations and the number of the wire's atoms, with the lowest forms relaxed in r²SCAN. The orientation and termination were chosen, and the interface was kept sharp."}, "in_the_perfect_crystal": [{"form": "in place of Mo", "r²SCAN": {"site_without_the_guest": {"neighbours": "14 Mo at a mean 2.91 Å", "Voronoi_volume_A3": 15.6}, "guest_to_neighbours_A": {"Mo": [2.75, 2.75, 2.75, 2.75, 2.75, 2.75, 2.75, 2.75, 3.16, 3.16, 3.16, 3.16, 3.16, 3.16]}, "guest_Voronoi_volume_A3": 15.9, "largest_move_of_the_host_A": 0.02, "guest_Bader_charge_e": 0.69}}], "at_the_interface": [{"form": "in place of Mo, 1.1 Å from the plane", "such_places_per_nm2": 1.9, "r²SCAN": {"site_without_the_guest": {"neighbours": "3 Ru at a mean 2.82 Å and 10 Mo at a mean 2.91 Å", "Voronoi_volume_A3": 15.8}, "guest_to_neighbours_A": {"Ru": [2.59, 2.7, 3.15], "Mo": [2.74, 2.76, 2.77, 2.81, 2.83, 2.85, 3.1, 3.15, 3.19, 3.22]}, "guest_Voronoi_volume_A3": 16.2, "largest_move_of_the_host_A": 0.05, "guest_Bader_charge_e": 0.88, "segregation_energy_eV": -0.15}}, {"form": "in place of Mo, 1.1 Å from the plane", "such_places_per_nm2": 1.9, "r²SCAN": {"site_without_the_guest": {"neighbours": "1 Ru at a mean 2.43 Å and 10 Mo at a mean 2.90 Å", "Voronoi_volume_A3": 15.9}, "guest_to_neighbours_A": {"Ru": [2.44], "Mo": [2.69, 2.74, 2.78, 2.8, 2.83, 2.85, 3.04, 3.15, 3.22, 3.23]}, "guest_Voronoi_volume_A3": 16.4, "largest_move_of_the_host_A": 0.07, "guest_Bader_charge_e": 0.83, "segregation_energy_eV": -0.09}}, {"form": "in place of Mo, 1.1 Å from the plane (the roomiest site)", "such_places_per_nm2": 0.95, "r²SCAN": {"site_without_the_guest": {"neighbours": "1 Ru at a mean 2.43 Å and 10 Mo at a mean 2.90 Å", "Voronoi_volume_A3": 15.9}, "guest_to_neighbours_A": {"Ru": [2.44], "Mo": [2.72, 2.72, 2.73, 2.83, 2.84, 2.84, 3.02, 3.18, 3.18, 3.26]}, "guest_Voronoi_volume_A3": 16.3, "largest_move_of_the_host_A": 0.06, "guest_Bader_charge_e": 0.82, "segregation_energy_eV": -0.08}}, {"form": "in place of Mo, 1.1 Å from the plane", "such_places_per_nm2": 1.9, "r²SCAN": {"site_without_the_guest": {"neighbours": "2 Ru at a mean 2.72 Å and 10 Mo at a mean 2.90 Å", "Voronoi_volume_A3": 15.7}, "guest_to_neighbours_A": {"Ru": [2.47, 2.95], "Mo": [2.71, 2.74, 2.78, 2.79, 2.81, 2.83, 3.08, 3.18, 3.21, 3.25]}, "guest_Voronoi_volume_A3": 16.2, "largest_move_of_the_host_A": 0.09, "guest_Bader_charge_e": 0.84, "segregation_energy_eV": -0.08}}, {"form": "in place of Mo, 1.2 Å from the plane", "such_places_per_nm2": 0.95, "r²SCAN": {"site_without_the_guest": {"neighbours": "3 Ru at a mean 2.78 Å and 10 Mo at a mean 2.89 Å", "Voronoi_volume_A3": 15.6}, "guest_to_neighbours_A": {"Ru": [2.52, 2.93, 2.93], "Mo": [2.73, 2.78, 2.78, 2.79, 2.8, 2.8, 3.02, 3.16, 3.16, 3.18]}, "guest_Voronoi_volume_A3": 16.0, "largest_move_of_the_host_A": 0.08, "guest_Bader_charge_e": 0.86, "segregation_energy_eV": -0.08}}, {"form": "in place of Mo, 1.1 Å from the plane", "such_places_per_nm2": 1.9, "r²SCAN": {"site_without_the_guest": {"neighbours": "3 Ru at a mean 2.77 Å and 10 Mo at a mean 2.90 Å", "Voronoi_volume_A3": 15.5}, "guest_to_neighbours_A": {"Ru": [2.57, 2.76, 2.97], "Mo": [2.75, 2.75, 2.77, 2.79, 2.8, 2.81, 3.07, 3.18, 3.19, 3.2]}, "guest_Voronoi_volume_A3": 16.0, "largest_move_of_the_host_A": 0.08, "guest_Bader_charge_e": 0.86, "segregation_energy_eV": -0.08}}, {"form": "in place of Mo, 1.1 Å from the plane (the tightest site)", "such_places_per_nm2": 1.9, "r²SCAN": {"site_without_the_guest": {"neighbours": "3 Ru at a mean 2.77 Å and 10 Mo at a mean 2.89 Å", "Voronoi_volume_A3": 15.3}, "guest_to_neighbours_A": {"Ru": [2.61, 2.82, 2.87], "Mo": [2.7, 2.72, 2.74, 2.75, 2.75, 2.8, 3.15, 3.19, 3.2, 3.22]}, "guest_Voronoi_volume_A3": 15.8, "largest_move_of_the_host_A": 0.05, "guest_Bader_charge_e": 0.83, "segregation_energy_eV": 0.03}}], "lowest_form": {"segregation_energy_eV": {"r²SCAN": -0.15, "PBEsol": -0.11, "RPBE": -0.11}, "agreement": "The methods agree on the sign. In r²SCAN, PBEsol and RPBE the interface binds the guest. They span 0.04 eV, or 27% of the largest."}, "cohesion": {"method": "The cell is parted between its two materials by 13 Å of vacuum, with a dipole correction, and relaxed. The change in the work of separation is the guest's energy on the faces less that in its lowest form at the interface (Rice and Wang's measure), so a positive one strengthens it and a negative one embrittles it. This is ideal brittle parting, with no plasticity, and it matters only as far as the guest gathers there. r²SCAN relaxed 3 of the potential's forms on the faces. The two materials stay joined at the cell's second interface.", "lab_check": "This sort missed its lab check, of the sign of a guest's effect on adhesion. With the guest in the lowest form that counted on either face, r²SCAN (in some cases r²SCAN+rVV10) had the right sign in 12 of 13 cases where it lowers a measured adhesion, and in 6 of 11 where it raises one (3 of 11 before we found values on oxides' faces unsound, and stopped counting them). With the guest kept on the wire's face those were 9 of 13 and 9 of 11. Most of the measurements are loose, and a bare face can be far more reactive than a real one.", "with_the_guest_on_the_face_of_the_wire": {"form": "in place of Mo, in the outermost plane of the face of Mo", "r²SCAN": {"site_without_the_guest": {"neighbours": "10 Mo at a mean 2.87 Å"}, "guest_to_neighbours_A": {"Mo": [2.76, 2.76, 2.76, 2.76, 2.76, 2.76, 3.16, 3.16, 3.16, 3.16]}, "largest_move_of_the_host_A": 0.03, "guest_Bader_charge_e": 0.52, "change_in_work_function_eV": -0.01, "segregation_energy_eV": -0.19}, "change_in_work_of_separation_eV_per_guest": {"r²SCAN": -0.04, "PBEsol": -0.07, "RPBE": -0.03}, "at_this_coverage": {"r²SCAN": {"J_m2": -0.01, "percent_of_the_clean_work": -0.1}}, "agreement": "In PBEsol it lowers the work of separation of the interface. In r²SCAN and RPBE the value is within 0.05 eV of zero. They span 0.04 eV, or 57% of the largest."}, "with_the_guest_on_the_face_of_the_other_material": {"form": "added, 1.7 Å beyond the outermost plane of the face of Ru", "r²SCAN": {"guest_to_neighbours_A": {"Ru": [2.39, 2.39, 2.4]}, "largest_move_of_the_host_A": 0.15, "guest_Bader_charge_e": 0.87, "change_in_work_function_eV": -0.69, "segregation_energy_eV": 0.38}, "change_in_work_of_separation_eV_per_guest": {"r²SCAN": 0.54, "PBEsol": 0.64, "RPBE": 0.6}, "at_this_coverage": {"r²SCAN": {"J_m2": 0.08, "percent_of_the_clean_work": 1.7}}, "agreement": "The methods agree on the sign. In r²SCAN, PBEsol and RPBE it raises the work of this parting, which isn't the easiest. They span 0.10 eV, or 16% of the largest."}}, "structure": {"about": "The lowest form at the interface, relaxed in r²SCAN, in Å, from the guest outwards. The interface is normal to z.", "cell": [[-5.457, -7.718, 0.0], [11.824, -2.573, 0.0], [-0.055, -0.078, 21.991]], "atoms": "Nb 0.00 0.00 0.00; Ru 0.17 1.34 2.21; Ru -0.13 -1.52 2.23; Mo 0.92 -2.58 -0.05; Mo -0.92 2.60 -0.10; Mo -0.91 -1.26 -2.30; Mo 0.91 1.32 -2.30; Mo 2.82 0.11 -0.08; Mo -2.85 0.01 -0.08; Mo -1.77 -2.54 -0.06; Mo 1.77 2.60 -0.07; Ru -2.20 0.13 2.26; Mo 1.82 -1.25 -2.29; Mo -1.83 1.31 -2.30; Ru 2.32 -0.50 2.21; Ru -2.11 2.84 2.23; Ru 2.76 2.33 2.21; Ru -2.65 -2.65 2.23; Ru 0.80 -0.20 4.32; Mo 3.62 -2.56 -0.05; Ru 2.23 -3.16 2.21; Mo 0.01 -3.83 -2.30; Mo -3.63 2.64 -0.07; Ru 0.31 3.96 2.10; Mo -3.64 -1.27 -2.32; Mo 0.00 3.88 -2.31; Mo 3.64 1.32 -2.32; Mo 0.00 0.03 -4.53; Ru -0.25 -4.17 2.11; Ru -1.40 1.46 4.34; Ru -1.68 -1.34 4.33; Ru 1.12 2.56 4.32; Mo -4.52 -2.52 -0.07; Mo 4.53 2.56 -0.11; Mo -2.73 -3.83 -2.30; Mo 2.73 -3.83 -2.30; Mo 4.55 -1.26 -2.30; Mo 0.91 -2.54 -4.52; Ru 0.65 -2.91 4.35; Mo -4.56 1.31 -2.31; Mo 2.73 0.03 -4.52; Mo -2.74 3.88 -2.32; Mo -2.73 0.02 -4.52; Mo -0.92 2.60 -4.53; Ru -4.60 1.64 2.10; Ru 4.86 0.83 2.21; Ru -4.85 -1.01 2.23; Mo -5.48 0.01 -0.09; Mo 5.49 -0.02 -0.07; Mo -1.82 -2.54 -4.52; Ru 3.31 0.87 4.30; Mo 1.82 2.60 -4.52; Ru 4.76 -1.93 2.17; Ru 3.14 -1.84 4.32; Ru -3.89 0.28 4.32; Ru -1.22 4.17 4.31; Ru -1.86 -4.05 4.30; Mo 3.64 -2.55 -4.53; Mo -3.64 2.60 -4.53; Ru -3.71 2.97 4.35; Ru 0.22 1.26 6.38; Ru -4.19 -2.47 4.36; Ru -0.10 -1.50 6.41; Ru -2.31 0.15 6.41; Ru 2.40 -0.42 6.38; Mo -6.37 -1.27 -2.31; Mo 6.37 1.31 -2.31; Mo -4.55 -2.55 -4.53; Mo 4.55 2.60 -4.53; Mo -0.91 -1.26 -6.75; Ru 2.88 -4.58 4.33; Mo 0.91 1.31 -6.75; Mo 5.45 0.03 -4.53; Mo -5.46 0.02 -4.53; Mo 1.82 -1.26 -6.75; Mo -1.83 1.31 -6.76; Ru 5.64 -0.64 4.31; Ru 2.69 2.36 6.40; Ru -2.13 2.88 6.41; Ru -2.59 -2.65 6.42; Ru 2.22 -3.13 6.41; Ru 0.37 3.96 6.39; Ru 5.84 2.07 4.30; Ru -0.26 -4.19 6.37; Mo -7.25 -2.65 -0.08; Mo 7.28 2.66 -0.06; Mo 0.00 -3.83 -6.75; Ru -6.40 -0.80 4.32; Mo -3.64 -1.26 -6.75; Mo 3.63 1.32 -6.75; Mo -0.01 3.88 -6.75; Ru 7.42 1.79 2.23; Ru -7.38 -2.00 2.25; Ru -4.62 1.70 6.39; Ru -4.81 -1.01 6.41; Ru 4.92 0.78 6.40; Ru 4.71 -1.91 6.37; Mo 2.73 -3.83 -6.75; Mo 4.54 -1.26 -6.75; Mo -4.56 1.31 -6.75; Mo 2.72 3.89 -6.75; Mo -2.74 3.88 -6.75; Ru 0.84 -0.22 8.51; Ru -1.30 1.49 8.47; Ru -1.78 -1.30 8.50; Mo -7.28 -2.55 -4.53; Mo 7.27 2.60 -4.52; Mo -0.01 0.03 -8.98; Ru 1.17 2.56 8.56; Ru 0.68 -2.86 8.63; Ru 3.29 0.84 8.46; Ru 3.11 -1.82 8.51; Ru -3.86 0.24 8.51; Mo 0.91 -2.54 -8.96; Mo 6.36 1.31 -6.75; Mo -6.38 -1.26 -6.76; Mo -2.74 0.02 -8.97; Mo 2.73 0.04 -8.98; Mo -0.92 2.59 -8.98; Mo -1.82 -2.55 -8.97; Mo 1.81 2.60 -8.98; Ru -1.25 4.19 8.51; Ru -1.83 -4.06 8.49; Ru -3.72 2.97 8.59; Ru -4.18 -2.49 8.59; Ru -7.32 -2.09 6.41; Ru 7.42 1.86 6.42; Mo 3.63 -2.54 -8.98; Mo -3.65 2.59 -8.98; Ru 2.97 -4.65 8.50; Ru 5.62 -0.59 8.56; Mo 4.55 2.61 -8.95; Mo -4.56 -2.55 -8.98; Mo 5.45 0.02 -8.98; Mo -5.47 0.02 -8.98; Ru 5.84 2.10 8.49; Ru -6.39 -0.70 8.47; Mo 0.82 1.23 10.77; Mo -0.89 -1.34 10.79; Mo 1.78 -1.30 10.80; Mo -1.97 1.18 10.78; Mo -0.04 3.80 10.77; Mo 3.64 1.33 10.80; Mo -0.09 -3.94 10.79; Mo -3.68 -1.32 10.81; Mo 4.48 -1.36 10.77; Mo 2.63 -3.83 10.79; Mo 2.64 3.82 10.80; Mo -4.63 1.25 10.77; Mo -2.78 3.83 10.81; Mo 7.26 2.61 -8.97; Mo -7.29 -2.55 -8.97; Mo 6.32 1.21 10.80; Mo -6.46 -1.43 10.78"}, "run_times": ["relaxations with the learned potential PET-MAD, which propose the guest's sites, 3 runs (128 to 154 atoms): 113 to 241 s each on 16 vCPUs (AMD EPYC, Intel Xeon).", "r²SCAN relaxation, 13 runs (128 to 154 atoms): 177 to 1,296 s each on 8 vCPUs (AMD EPYC, Intel Xeon).", "r²SCAN single point, with a search for lower electronic states, in the DFT code, 10 runs (128 to 154 atoms): 340 to 3,338 s each on 16 vCPUs (AMD EPYC, Intel Xeon).", "PBEsol stresses of the perfect crystal, for its lattice, in the DFT code (1 atoms): 5 s on 16 vCPUs (AMD EPYC).", "PBEsol single point, with a search for lower electronic states, in the DFT code, 2 runs (128 to 154 atoms): 495 to 605 s each on 16 vCPUs (AMD EPYC, Intel Xeon).", "PBEsol single point, with a search for lower electronic states, in the DFT code (128 atoms): 25 s on one H200.", "RPBE stresses of the perfect crystal, for its lattice, in the DFT code (1 atoms): 4 s on 16 vCPUs (AMD EPYC).", "RPBE single point, with a search for lower electronic states, in the DFT code, 2 runs (128 to 154 atoms): 199 to 1,498 s each on 16 vCPUs (Intel Xeon).", "RPBE single point, with a search for lower electronic states, in the DFT code (128 atoms): 15 s on one H200.", "PBEsol single point, with a search for lower electronic states, in the DFT code, 4 runs (154 to 155 atoms): 26 to 40 s each on one H100.", "RPBE single point, with a search for lower electronic states, in the DFT code, 4 runs (154 to 155 atoms): 27 to 40 s each on one H100.", "r²SCAN relaxation (154 atoms): 15 s on one H200.", "r²SCAN relaxation, 4 runs (154 to 155 atoms): 16 to 19 s each on one H100.", "r²SCAN single point, with a search for lower electronic states, in the DFT code (154 atoms): 91 s on one H200.", "r²SCAN single point, with a search for lower electronic states, in the DFT code, 2 runs (154 to 155 atoms): 100 to 107 s each on one H100."]}